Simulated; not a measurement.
{"formula": "TiCoSn", "space_group": "F-43m", "property": "relaxed structure and ground state", "method": {"name": "LDA", "program": "dft", "in_general": "The crystal is relaxed with density functional theory in a plane-wave PAW code, using LDA, the local density approximation, with spin. DFT starts from a learned potential's guess (PET-MAD or PET-OMat) where that lies near the starting structure, and from the starting structure too where the guess goes far. A few collinear magnetic orders are tried wherever a moment survives, and the relaxation keeps the starting symmetry unless such an order lowers it. All this is at 0 K, for perfectly ordered crystals, without zero-point energy, spin–orbit coupling, a Hubbard U or long-range dispersion forces.", "caveats": ["Its PAW files were made for PBE, and in tests two programs' LDA formation energies typically differed by 0.01 eV per atom, and by 0.02 in oxides."]}, "values": {"volume_Å3_per_atom": 16.37, "density_g_per_cm3": 7.62, "formation_energy_eV_per_atom": -0.399, "band_gap_eV": 0.0, "magnetic_order": "none"}, "structure": {"cell": {"a": 5.813}, "sites": [["Ti", "4a", 0, 0, 0], ["Co", "4c", 0.25, 0.25, 0.25], ["Sn", "4b", 0.5, 0.5, 0.5]], "relaxed_in": "LDA", "starting_structure": "a calculated one from the Materials Project", "before_relaxation": {"space_group": "F-43m", "cell": {"a": 5.951}, "sites": [["Ti", "4a", 0, 0, 0], ["Co", "4c", 0.25, 0.25, 0.25], ["Sn", "4b", 0.5, 0.5, 0.5]]}}, "notes_on_the_results": {"notes": ["Relaxed TiCoSn: space group F-43m, 3 atoms in the primitive cell, 16.37 Å³ per atom, 7.62 g/cm³", "Neighbours: Ti has 4 Co at 2.52 Å and 6 Sn at 2.91 Å. Co has 4 Sn at 2.52 Å and 4 Ti at 2.52 Å. Sn has 4 Co at 2.52 Å and 6 Ti at 2.91 Å.", "Formation energy: −0.399 eV per atom, from ω-Ti (space group P6/mmm; LDA puts this form 24 meV per atom lower than hcp Ti), ferromagnetic hcp Co (space group P6_3/mmc) and white Sn (space group I4_1/amd; LDA puts this form 18 meV per atom lower than grey Sn).", "Magnetism: no moments.", "This is the lowest state found from six collinear starts. On the structure relaxed from parallel spins, rougher runs with fewer k-points give the states these energies in meV per Ti or Co atom: parallel (0.2 μB on Co), −0.8; parallel (0.1 μB on Co), −0.7; no moments, 0. With each relaxed and with the full k-points, the lowest of them loses its moments.", "Band gap (LDA): none, so it is a metal. The density of states at the Fermi level, averaged over about 0.1 eV, is 2.12 per eV per atom."]}, "run_times": {"this_calculation": ["The learned potential PET-OMat, first guess at the structure, which DFT may not use (3 atoms): 9 s on 4 vCPUs (AMD EPYC).", "LDA single point, 12 runs: from 5 s (3 atoms, 864 k-points, light settings) to 26 s (6 atoms, 432 k-points, spin-polarised, light settings) on 4 vCPUs (Intel Xeon), summing to 2.2 min.", "LDA relaxation, 4 runs (3 atoms, 4 steps): from 8 s (9×9×9 k-mesh) to 40 s (16×16×16 k-mesh, spin-polarised) on 4 vCPUs (Intel Xeon), summing to 89 s.", "LDA single point with band energies (3 atoms, 1,024 k-points, bands at 145 k-points): 7 s on 4 vCPUs (Intel Xeon).", "Together these used 16 vCPU-minutes."]}}